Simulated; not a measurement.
{"formula": "MgTiO3", "space_group": "R-3", "property": "the electronic and static permittivities, Born charges and optical vibrations at Γ", "method": {"name": "the dielectric response, starting from the crystal as relaxed in PBE", "program": "our DFT code", "run_in": "PBE", "as_run": ["Our DFT code calculated the response to a field and the vibrations at Γ by perturbation theory in PBE, for the relaxed crystal."], "by_quantity": ["birefringence: PBE, of the electrons alone, at long wavelengths; in size", "refractive index: PBE, of the electrons alone, at long wavelengths"], "in_general": "Perturbation theory gives the electronic permittivity and, except in most magnets, the Born charges. Where it can't take the ground state's functional, another stands in. Harmonic vibrations give the ions' part. Against measurements, r²SCAN's electronic permittivity was typically 5% off (HSE06's 2%), at worst 31% high or 66% low, and the top frequency 3%. Across 120 crystals, r²SCAN's static permittivity was typically 4% off below 20, and 21% above. Our DFT code gives the electrons' response and force constants. A repeat uses VASP. Our own scripts take slopes where runs give only forces or Berry phases, impose symmetry and sum rules, find the modes, and apply Gonze and Lee's formulas."}, "notes": ["Our DFT code calculated the response to a field and the vibrations at Γ by perturbation theory in PBE, for the relaxed crystal."], "values": {"electronic_permittivity": 4.71, "static_permittivity": 20.2, "refractive_index": 2.17, "birefringence": 0.298, "lowest_optical_vibration_at_Γ_in_cm⁻¹": 214, "highest_vibration_at_Γ_without_the_longitudinal_shift_in_cm⁻¹": 689, "highest_vibration_at_Γ_with_the_longitudinal_shift_in_cm⁻¹": 778}, "structure": {"cell": {"a": 5.097, "c": 14.033}, "sites": [["Mg", "6c", 0, 0, 0.1452], ["Ti", "6c", 0, 0, 0.3565], ["O", "18f", 0.0166, 0.3718, 0.9201]], "relaxed_in": "PBE", "starting_structure": "a measured one from the Crystallography Open Database"}, "notes_on_the_results": {"notes": ["Electronic permittivity ε∞, with the ions held: 5.13 in the plane of a and b and 3.87 along c, with a mean of 4.71. Well below the gap and above the vibrations, the mean gives a refractive index of 2.170, and the birefringence is 0.298, with the lower index for a field along c.", "Born charges in e, as means over directions: Mg +2.44 (principal values +2.30, +2.30 and +2.73), Ti +4.61 (principal values +2.83, +5.51 and +5.51), O −2.35 (principal values −3.65, −2.12 and −1.29).", "Static permittivity, with the ions free and the cell held: 23.9 in the plane of a and b and 12.9 along c, with a mean of 20.2. Of the 15.5 that the ions add to the mean, 4.70 comes from the vibration at 304 cm⁻¹ (kinetic energy 57% Mg and 34% O), 4.62 from that at 247 cm⁻¹ (48% O, 33% Ti and 20% Mg) and 2.30 from that at 289 cm⁻¹ (54% O and 45% Mg). The polar vibrations' mean frequency, weighted by what each adds and taken over inverse squares, is 300 cm⁻¹.", "Optical vibrations at Γ, without the longitudinal shift, run from 214 to 689 cm⁻¹, and number 27. The lowest one's kinetic energy is 73% Ti and 25% Mg, and the highest one's 98% O. With the field that a long polar wave brings, the highest frequency in any direction is 778 cm⁻¹, and that vibration's kinetic energy is 67% O and 27% Ti."]}, "run_times": {"this_calculation": ["Our DFT code, PBE DFPT Γ-point phonons, permittivity and Born charges with their ground state (10 atoms, 98 k-points, 128-point k-mesh for the field's response in a reduced basis): 2.7 min on 16 vCPUs (Intel Xeon)."]}}